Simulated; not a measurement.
{"formula": "InSe", "space_group": "I4/mmm", "property": "Seebeck coefficient against doping and temperature", "of": {"carriers": "electrons"}, "method": {"name": "Boltzmann equation at a constant relaxation time, on HSE06's bands with spin–orbit coupling, as our own script fitted them to its levels and r²SCAN's", "program": "The DFT code and BoltzTraP2 26.3.1", "known_error": "In our tests on five undoped semimetals at 300 K, it had the wrong sign in two, and missed the measured coefficients by 8 to 79 μV/K, while it gave another, Fe₂VAl, a false gap of about 1 eV. In later tests with the DFT code on ScAs and WSi₂, whose bands overlap by over 1 eV, it had the right signs, and missed their small coefficients by up to 7 μV/K. In our tests on 16 doped crystals with gaps under 1 eV in r²SCAN, it missed 66 measured coefficients by 20 μV/K in the median, and nine in ten by under 70."}, "notes": ["BoltzTraP2 interpolated the bands from 553 k-points that symmetry leaves distinct, and misses further points near the edges by about 1 meV.", "Each mass is that of one parabolic band with as many electrons and the same conductivity or Seebeck coefficient. Those are of the electrons alone, and count the undoped crystal's own among them.", "The values without an axis are for grains of all orientations side by side.", "While one sign of carrier conducts, the coefficient depends on how the relaxation time changes with energy, and not on its length. The second set of values has scattering in proportion to the density of states, which in doped crystals missed measurements by more, nearly always falling short, and sometimes had the wrong sign.", "The highest power factor is sought among the dopings of 10¹⁷ to 10²¹ per cm³ that give the coefficient the carriers' own sign, and leave the Fermi level within 0.5 eV of the gap.", "Doping only moves the Fermi level in the static crystal's bands, which is crude at 10²¹ per cm³. Phonon drag and polarons are left out, and whether the crystal can be so doped or so heated isn't calculated."], "caution": "Some of these results are doubtful; see the notes after them.", "values": {"net_doping_per_cm3": [1e+18, 1e+19, 1e+20, 1e+21], "seebeck_coefficient_microvolt_per_K": {"300 K": [-160, -244, -95, -21], "600 K": [-44, -132, -156, -41], "900 K": [-46, -74, -168, -60]}, "seebeck_coefficient_with_scattering_by_density_of_states_microvolt_per_K": {"300 K": [-101, -195, -64, -12], "600 K": [-34, -98, -114, -24], "900 K": [-62, -79, -128, -36]}, "seebeck_coefficient_by_axis_microvolt_per_K": {"a": {"300 K": [165, -236, -115, -27], "600 K": [165, 72, -172, -52], "900 K": [126, 98, -134, -75]}, "c": {"300 K": [-344, -246, -90, -17], "600 K": [-245, -254, -150, -34], "900 K": [-215, -219, -182, -51]}}, "conductivity_over_relaxation_time_1e18_per_ohm_m_s": {"300 K": [0.3, 1.3, 13, 110], "600 K": [2.5, 2.8, 13, 110], "900 K": [6.7, 7.0, 14, 110]}, "conductivity_over_relaxation_time_by_axis_1e18_per_ohm_m_s": {"a": {"300 K": [0.16, 0.35, 4.1, 59], "600 K": [1.8, 1.6, 4.6, 59], "900 K": [5.0, 4.8, 6.0, 59]}, "c": {"300 K": [0.57, 3.3, 30, 200], "600 K": [3.8, 5.3, 29, 200], "900 K": [10, 11, 29, 200]}}, "undoped_seebeck_coefficient_microvolt_per_K": {"300 K": -13, "600 K": -32, "900 K": -42}, "undoped_seebeck_coefficient_with_scattering_by_density_of_states_microvolt_per_K": {"300 K": 26, "600 K": -26, "900 K": -60}, "undoped_seebeck_coefficient_by_axis_microvolt_per_K": {"a": {"300 K": 275, "600 K": 173, "900 K": 129}, "c": {"300 K": -314, "600 K": -243, "900 K": -214}}, "undoped_conductivity_over_relaxation_time_1e18_per_ohm_m_s": {"300 K": 0.26, "600 K": 2.5, "900 K": 6.7}, "undoped_conductivity_over_relaxation_time_by_axis_1e18_per_ohm_m_s": {"a": {"300 K": 0.2, "600 K": 1.9, "900 K": 5.1}, "c": {"300 K": 0.39, "600 K": 3.6, "900 K": 10}}, "undoped_carriers_of_each_sign_per_cm3": {"300 K": 1e+18, "600 K": 1e+19, "900 K": 3.2e+19}, "fermi_level_above_the_conduction_band_bottom_eV": {"300 K": [-0.06, 0.0, 0.11, 0.48], "600 K": [-0.07, -0.04, 0.08, 0.47], "900 K": [-0.06, -0.05, 0.06, 0.46]}, "conductivity_mass_in_electron_masses": {"300 K": [0.22, 0.22, 0.22, 0.26], "600 K": [0.22, 0.22, 0.22, 0.26], "900 K": [0.23, 0.23, 0.23, 0.27]}, "seebeck_mass_in_electron_masses": {"300 K": [0.69, 0.69, 0.73, 0.68], "600 K": [0.71, 0.72, 0.72, 0.69], "900 K": [0.71, 0.72, 0.71, 0.68]}, "highest_power_factor_over_relaxation_time_1e10_W_per_m_K2_s": {"300 K": 12, "600 K": 32, "900 K": 53}, "doping_at_that_power_factor_per_cm3": {"300 K": 7e+19, "600 K": 2e+20, "900 K": 3e+20}, "seebeck_coefficient_at_that_power_factor_microvolt_per_K": {"300 K": -118, "600 K": -130, "900 K": -126}, "gap_of_these_bands_eV": 0.13}, "structure": {"cell": {"a": 4.173, "c": 11.504}, "sites": [["In", "4e", 0, 0, 0.1228], ["Se", "4e", 0, 0, 0.3528]], "relaxed_in": "r²SCAN", "starting_structure": "a calculated one from the Materials Cloud three-dimensional crystals database, as copied in the data set Massive Atomic Diversity"}, "ground_state": {"method": "r²SCAN", "program": "dft", "energy_above_hull_meV_per_atom": 76, "magnetic_order": "none"}, "notes_on_the_results": {"notes": ["The bands are r²SCAN's, corrected by a fit to HSE06's own levels at 54 k-points. Near the edges the fit misses a point that is left out of it by about 1 meV, on average.", "The bands have a gap of 0.13 eV, against an overlap of 0.10 eV in r²SCAN with spin–orbit coupling. A narrow gap or an overlap can change much with the method, and these results with it.", "Within 0.3 eV of their bottom, the conduction bands have minima at the zone-boundary point k = (0.5, 0.5, 0.5) (2 valleys) and at a point near k = (0, 0, 0.79) (2 valleys, 0.07 eV higher). Here k is in the reciprocal axes of the conventional cell. Valleys with a barrier of under 15 meV between them count as one.", "If the real crystal has a gap, even HSE06 may leave it too narrow or closed, since the structure was relaxed without one, which can move the bonds that set it.", "The undoped crystal's own electrons and holes change the coefficient by 10 μV/K or more up to 10¹⁸ per cm³ at 300 K, up to 10¹⁹ at 600 K and up to 10²⁰ at 900 K, and the second set's often at heavier doping and lower temperature too. Those values hang on the gap, and on giving electrons and holes the same relaxation time.", "The undoped values hang on the gap, and the coefficient above all on the assumption that electrons and holes have the same relaxation time. At 300 K the two sets disagree even in its sign, so the bands alone don't settle it.", "The remaining notes are on the crystal's structure and ground state.", "The crystal lies 76 meV per atom above another structure of this formula, one from the Materials Project in space group P6_3/mmc.", "The ground state's bands, in r²SCAN, touch or overlap only slightly, and that functional can close a real gap."]}, "run_times": {"this_property": ["r²SCAN+SOC single point with band energies, 6 runs (4 atoms, 512 k-points): from 9 s (bands at 48 k-points) to 17 s (bands at 129 k-points) on 16 vCPUs (AMD EPYC), summing to 75 s.", "r²SCAN+SOC single point with band energies, 2 runs (4 atoms, 512 k-points): 15 s (bands at 6 k-points) and 17 s (bands at 12 k-points) on 4 vCPUs (AMD EPYC).", "Gaussian-process model of a hybrid's correction to the bands, 3 runs: 2 s each on 4 vCPUs (Intel Xeon), summing to 6 s.", "HSE06+SOC single point with band energies, 2 runs (4 atoms, 75 k-points, light settings): 52 s (bands at 23 k-points) and 55 s (bands at 19 k-points) on 16 vCPUs (AMD EPYC).", "BoltzTraP2, band interpolation and Boltzmann transport (4 atoms, 3 bands, 553 irreducible k-points): 19 s on 4 vCPUs (Intel Xeon).", "BoltzTraP2, band interpolation and search for valleys (4 atoms, 3 bands, 553 irreducible k-points): 18 s on 4 vCPUs (Intel Xeon).", "Together these used 54 vCPU-minutes."]}}